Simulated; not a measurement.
{"formula": "CsBiHg2Br8", "space_group": "P-1", "property": "Bader charges", "method": {"name": "r²SCAN+rVV10, with Bader's analysis of the density", "program": "our DFT code", "known_error": "In our tests on over 100 crystals, our DFT code's and VASP's mean charges of an element differed by 0.01 e in the median, and by about 0.3 e at most, in perchlorates, where our DFT code's match a calculation with all the electrons."}, "notes": ["Sites are numbered by element in the order of the structure's list, and are given only where an element's atoms differ by 0.05 e or more.", "A Bader charge is not an oxidation state: in a salt it's usually smaller, and in an alloy it also counts how the atoms share the space.", "Our own script averages the atoms' charges, and gives any maximum of the density on a bond between two like atoms of a non-metal or metalloid to those atoms.", "The values leave out spin–orbit coupling."], "caution": "The crystal's structure or ground state is in some doubt; see the notes after the results.", "values": {"mean_charges_e": {"Cs": 0.87, "Bi": 1.52, "Hg": 0.73, "Br": -0.48}, "charges_of_unlike_sites_e": {"Br1": -0.55, "Br2": -0.54, "Br3": -0.4, "Br4": -0.43}, "mean_basin_volumes_Å3": {"Cs": 40.0, "Bi": 21.8, "Hg": 23.7, "Br": 37.7}}, "structure": {"cell": {"a": 6.76, "b": 7.068, "c": 9.409, "alpha": 76.7, "beta": 78.28, "gamma": 81.7}, "sites": [["Cs", "1a", 0, 0, 0], ["Bi", "1g", 0, 0.5, 0.5], ["Hg", "2i", 0.4904, 0.5449, 0.2108], ["Br", "2i", 0.0836, 0.5337, 0.7822], ["Br", "2i", 0.1939, 0.8372, 0.342], ["Br", "2i", 0.3877, 0.2766, 0.4455], ["Br", "2i", 0.5387, 0.7673, 0.9534]], "relaxed_in": "r²SCAN+rVV10", "starting_structure": "a calculated one from the Alexandria database"}, "ground_state": {"method": "r²SCAN+rVV10", "program": "our DFT code", "energy_above_hull_meV_per_atom": 49, "magnetic_order": "none"}, "notes_on_the_results": {"notes": ["The basins leave out 4% of the cell, where the density is under 0.001 electrons per bohr³.", "The remaining notes are on the crystal's structure and ground state.", "The crystal's relaxation moved far from the starting structure.", "The crystal's strongest bonds, judged by their lengths, formed layers before its relaxation, and now form a three-dimensional network.", "Spin–orbit coupling narrows the gap in r²SCAN+rVV10 little, if at all. In our tests on such compounds of Pb, Bi or Po, that gap was typically 20 to 30% narrower than HSE06's, which may itself be too wide."]}, "run_times": {"this_property": ["Our DFT code, r²SCAN+rVV10 single point with Bader charges (12 atoms, 96 k-points): 19 s on 16 vCPUs (Intel Xeon)."]}}